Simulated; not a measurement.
{"formula": "Li2BaSnSe4", "space_group": "I-42m", "property": "Bader charges", "method": {"name": "r²SCAN+rVV10, with Bader's analysis of the density", "program": "our DFT code", "known_error": "In our tests on over 100 crystals, our DFT code's and VASP's mean charges of an element differed by 0.01 e in the median, and by about 0.3 e at most, in perchlorates, where our DFT code's match a calculation with all the electrons."}, "notes": ["A Bader charge is not an oxidation state: in a salt it's usually smaller, and in an alloy it also counts how the atoms share the space.", "Our own script averages the atoms' charges, and gives any maximum of the density on a bond between two like atoms of a non-metal or metalloid to those atoms.", "The values leave out spin–orbit coupling.", "The remaining notes are on the crystal's structure and ground state.", "The gap in r²SCAN+rVV10 is typically 20 to 30% too narrow, by our tests."], "structure": {"cell": {"a": 7.114, "c": 8.46}, "sites": [["Li", "4d", 0, 0.5, 0.25], ["Ba", "2a", 0, 0, 0], ["Sn", "2b", 0, 0, 0.5], ["Se", "8i", 0.2048, 0.2048, 0.3269]], "relaxed_in": "r²SCAN+rVV10", "starting_structure": "a calculated one, made by putting other elements into a structure from the Materials Project or the Crystallography Open Database and relaxing it with the learned potential PET-OMat"}, "values": {"mean_charges_e": {"Li": 0.89, "Ba": 1.48, "Sn": 1.31, "Se": -1.14}, "mean_basin_volumes_Å3": {"Li": 4.2, "Ba": 27.4, "Sn": 19.6, "Se": 39.6}}, "ground_state": {"method": "r²SCAN+rVV10", "program": "our DFT code", "energy_above_hull_meV_per_atom": 0, "magnetic_order": "none"}, "run_times": {"this_property": ["Our DFT code, r²SCAN+rVV10 single point with Bader charges (8 atoms, 192 k-points): 26 s on 4 vCPUs (Intel Xeon)."]}}